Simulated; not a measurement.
{"material": "amorphous Zn₆₅In₃₀Ga₅ oxide", "nominal_atomic_percent": {"Ga": 2.3, "In": 13.79, "O": 54.02, "Zn": 29.89}, "how_its_cells_were_made": "The learned potential PET-MAD-S 1.6 cooled 6 melts of about 99 atoms (starting temperature 2900 to 3200 K) at 63 to 71 K/ps, with its pressure corrected to DFT's, to 45% of their starting temperature, and then to 300 K in a few ps. VASP, in r²SCAN+rVV10 without spin, then relaxed each glass's atoms and volume at 0 K. Springs kept the hot anions from pairing. So fast a quench leaves more disorder than a real glass has, and the composition may really crystallise or unmix.", "cell": "Number 4 of 6. One cell's values scatter about the glass's.", "atoms_in_the_cell": {"Ga": 2, "In": 14, "O": 54, "Zn": 30}, "structure": {"method": "A learned potential's quench, last relaxed in r²SCAN+rVV10 by our DFT code.", "cubic_cell_side_angstrom": 10.782, "positions_angstrom": {"Ga": [[6.05, 0.11, 1.33], [4.04, 3.84, 5.29]], "In": [[2.57, 8.37, 4.45], [5.52, 0.53, 6.6], [6.71, 4.6, 1.26], [0.85, 2.84, 5.86], [3.61, 0.8, 3.99], [8.91, 2.25, 0.92], [4.75, 10.04, 9.44], [0.16, 8.53, 1.66], [8.91, 3.45, 8.89], [8.45, 1.91, 6.05], [4.64, 7.86, 7.11], [4.3, 5.38, 9.84], [0.52, 0.81, 3.31], [8.72, 7.46, 4.03]], "O": [[6.07, 9.23, 0.5], [0.24, 6.28, 7.32], [9.05, 9.04, 0.72], [4.02, 6.54, 0.86], [1.57, 7.33, 2.85], [8.42, 5.69, 5.01], [5.34, 4.89, 5.98], [0.88, 7.47, 10.68], [2.28, 5.37, 9.16], [3.42, 9.45, 0.17], [2.63, 3.82, 6.57], [9.93, 1.68, 9.72], [3.47, 4.55, 3.7], [8.67, 4.08, 1.93], [7.2, 2.28, 7.7], [10.18, 9.77, 3.26], [0.06, 4.37, 4.5], [9.19, 8.51, 5.77], [6.25, 7.8, 5.62], [10.25, 4.72, 10.08], [0.92, 10.24, 0.51], [2.25, 2.42, 10.05], [6.33, 5.81, 2.91], [3.17, 1.65, 1.97], [1.91, 2.11, 4.21], [9.83, 6.73, 2.4], [5.98, 9.53, 7.79], [1.61, 1.29, 7.29], [7.41, 8.64, 2.97], [9.88, 3.28, 6.99], [3.11, 7.0, 6.02], [7.72, 2.86, 4.39], [10.24, 1.13, 5.2], [0.12, 9.59, 8.56], [7.24, 0.22, 5.47], [7.63, 0.92, 1.9], [7.47, 3.12, 10.45], [4.8, 3.68, 8.68], [4.41, 1.03, 8.24], [2.17, 10.19, 3.26], [4.83, 4.04, 0.68], [7.94, 5.08, 7.96], [5.43, 0.05, 3.08], [4.31, 8.0, 3.25], [5.3, 1.01, 10.73], [3.15, 9.08, 8.29], [10.77, 1.96, 1.72], [1.15, 9.19, 5.85], [8.54, 8.0, 8.42], [4.82, 2.1, 5.13], [1.42, 4.69, 1.53], [5.4, 6.74, 8.73], [7.62, 6.23, 0.19], [3.97, 10.09, 5.55]], "Zn": [[6.0, 2.25, 9.34], [4.49, 8.34, 1.34], [5.78, 8.97, 4.1], [2.14, 6.46, 1.07], [2.43, 10.3, 6.91], [9.45, 5.58, 0.86], [10.7, 8.18, 7.11], [6.44, 5.89, 4.85], [7.55, 8.71, 6.88], [2.33, 3.37, 2.65], [9.44, 5.32, 6.61], [0.84, 1.34, 0.07], [9.01, 4.16, 3.84], [1.79, 9.04, 9.76], [3.93, 2.41, 0.37], [10.25, 10.0, 5.28], [0.18, 0.73, 8.38], [7.41, 7.9, 1.09], [3.12, 2.54, 8.16], [6.27, 4.19, 7.45], [9.41, 9.09, 9.68], [6.64, 1.41, 3.88], [1.32, 4.07, 10.44], [0.65, 5.64, 3.25], [4.39, 5.98, 2.82], [2.65, 10.64, 1.4], [8.54, 10.11, 2.35], [0.42, 6.26, 9.24], [7.34, 6.62, 9.03], [2.2, 5.69, 7.1]]}}, "density": {"method": "The volume that VASP's r²SCAN+rVV10 gave after the learned potential's quench.", "known_error": "It was 4% from the measured density (root mean square) in 45 oxide glasses and dense films.", "g_per_cm3": 6.06}, "thermal_conductivity": {"method": "Calculated by the harmonic theory of Allen and Feldman, in r²SCAN+rVV10 without spin, by our plane-wave PAW DFT code. That relaxed the cell's atoms again at its volume, to 0.003 eV/Å, and found its force constants by perturbation theory, at 500 eV and Γ. They were interpolated to 4×4×4 wavevectors, with the long-ranged forces of the Born charges. A mode's diffusivity sums its couplings to the others by the heat flux, and we gave that sum's delta function a Gaussian's standard deviation of 0.93 meV, which is four spacings of the lower half of the modes. The modes have Bose–Einstein statistics, and the structure is frozen at every temperature. Anharmonicity, the long free paths of sound waves, any electrons' heat and a film's interfaces are left out.", "known_error": "It usually reads low, and it failed its check on films. For about 55 bulk oxide glasses at room temperature, it gave a median 0.8 of the measured value, and 0.65 to 1.1 for eight in ten. About a quarter of those were measured as diffusivities, which we multiplied by our own heat capacities. For 19 oxide and nitride films the median was 0.8 too, but that range was 0.5 to 1.6, and it predicted the changes between one laboratory's films no better than assuming none. In–Zn and In–Ga–Zn oxides read 0.45 to 0.75, and no oxide of Hf or Zr could be checked. Other temperatures are nearly unchecked, and the cold values can be much lower still, as Si₃N₄'s was at 100 K.", "cautions": ["Some of these results are doubtful; see the notes after them."], "at_300_k_w_per_m_k": 0.794, "along_x_y_and_z_at_300_k_w_per_m_k": [0.795, 0.752, 0.835], "by_temperature_w_per_m_k": {"100 K": 0.479, "150 K": 0.61, "200 K": 0.696, "250 K": 0.754, "300 K": 0.794, "400 K": 0.84, "500 K": 0.865, "600 K": 0.88}, "notes_on_the_results": {"cautions": ["In this cell, the Bragg reflections are near or over our limit for a glass, so there may be some crystalline order."]}}, "dielectric_response": {"method": "Perturbation theory in r²SCAN+rVV10 by our DFT code, on a shifted 2×2×2 mesh, with the ions' part from the harmonic modes at Γ. One soft mode can dominate that part in a cell.", "known_error": "These weren't themselves checked against measurements. In 356 oxide cells both constants were a median 2% above those of a method in VASP, whose static constant erred by about 25% against measured oxides. That one was 1.6 to 1.8 times too high for five of nine films with much La or Zr, and only 0.4 to 0.6 of the four highest measured constants, those of Nb₂O₅, SrTa₂O₆, LaLuO₃ and a bismuth borate.", "electronic_dielectric_constant": 4.4, "static_dielectric_constant": 15.2, "mean_born_charges_e": {"Ga": 2.86, "In": 3.18, "O": -2.1, "Zn": 2.11}}, "run_times": ["r²SCAN+rVV10 relaxation, perturbation theory with a field and Allen–Feldman sums in our DFT code (100 atoms): 677 s on 16 vCPUs (AMD EPYC)."]}